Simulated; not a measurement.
{"formula": "Ga2Se2S", "space_group": "Imm2", "property": "refractive index and optical absorption", "method": {"name": "r²SCAN+rVV10 by independent particles, moved to HSE06's gap, without excitons, local fields, phonons or spin–orbit coupling", "program": "dft", "known_error": "In our tests on 54 crystals with direct gaps over 1.2 eV, it missed the refractive index measured below the gap by 3% on average, while Abbe numbers were about a quarter too high, and absorption near the edge was often only half the measured."}, "notes": ["The onsets share the error of HSE06's gap. In our tests on 150 semiconductors to which it gave 1 to 4 eV, HSE06 missed the measured gap by 0.3 eV on average, and was up to about 1 eV too narrow in ionic ones.", "The remaining notes are on the crystal's structure and ground state.", "The gap in r²SCAN+rVV10 is typically 20 to 30% too narrow, by our tests."], "values": {"refractive_index_at_long_wavelengths": 2.53, "electronic_permittivity": 6.39, "refractive_index_at_589_nm": 2.7, "refractive_index_at_589_nm_by_polarisation": {"along a": 2.69, "along b": 2.7, "along c": 2.7}, "birefringence_at_long_wavelengths": 0.034, "birefringence_at_589_nm": 0.012, "abbe_number": null, "onset_of_direct_absorption_at_1_per_μm_eV": 2.69, "onset_above_band_gap_eV": 0.25, "onset_of_direct_absorption_at_10_per_μm_eV": 3.79, "direct_absorption_at_589_nm_per_μm": 0, "efficiency_of_an_ideal_solar_cell_0.5_μm_thick_by_direct_absorption_percent": 9.0}, "structure": {"cell": {"a": 3.814, "b": 11.338, "c": 5.476}, "sites": [["Ga", "4d", 0, 0.1564, 0], ["Se", "4d", 0, 0.3428, 0.2193], ["S", "2a", 0, 0, 0.2414]], "relaxed_in": "r²SCAN+rVV10", "starting_structure": "a calculated one, made by putting other elements into a structure from the Materials Project or the Crystallography Open Database and relaxing it with the learned potential PET-OMat"}, "ground_state": {"method": "r²SCAN+rVV10", "program": "dft", "energy_above_hull_meV_per_atom": 7, "magnetic_order": "none"}, "notes_on_the_results": {"notes": ["Every transition is moved up by 0.60 eV, which makes the least direct gap 2.48 eV, as in HSE06. The band gap in HSE06 is 2.44 eV, and without phonons nothing is absorbed between the two.", "The transition across r²SCAN+rVV10's least direct gap, at Γ, is allowed: its Kane energy 2|p|²/m is 2.02 eV, as a mean over polarisations (6.1 along a, 0.00 along b and 0.00 along c).", "Some polarisation reaches 1 per μm at 2.51 eV, and at 3.00 eV all of them do, a spread of 0.49 eV. By axis, it is first reached at 2.51 eV along a, 3.00 eV along b and 2.98 eV along c.", "Up to 9 eV, the mean ε₂, smoothed by 0.1 eV, has a peak of 11 at 6.6 eV.", "The mean index rises by 0.1671 from 656 to 486 nm, for an Abbe number of 10.2, which doesn't count, since the crystal absorbs at or near those wavelengths.", "Sunlight (AM1.5G) offers 7.0 mA/cm² above the band gap of 2.44 eV, of which a film 500 nm thick on a mirror, with no reflection at its front, absorbs 4.6. With only the radiative loss of a perfect absorber with that gap, a film's efficiency would be 9.0%."]}, "run_times": {"this_property": ["HSE06 single point with band energies (5 atoms, 72 k-points, bands at 1 k-point): 16 s on 16 vCPUs (AMD EPYC).", "r²SCAN+rVV10 single point with independent-particle optics (5 atoms, 135 k-points, 55 bands, k·p interpolation between the k-points): 15 s on 4 vCPUs (AMD EPYC).", "r²SCAN+rVV10 single point with independent-particle optics (5 atoms, 135 k-points, 1 k-point for the optics, 10 empty bands): 13 s on 4 vCPUs (AMD EPYC).", "Together these used 6.1 vCPU-minutes."]}}